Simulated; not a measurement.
{"formula": "In2AlVO6", "space_group": "R3", "property": "lattice thermal conductivity", "of": {"temperature_K": 300}, "method": {"name": "the phonons' Boltzmann equation with three-phonon, four-phonon and isotope scattering but none by spins, and wave-like tunnelling between branches, on forces from r²SCAN+U", "program": "The DFT code, phono3py 4.13 and FourPhonon 1.3, with our own scripts for the force constants", "known_error": "In our test of r²SCAN near 300 K on 44 crystals that are bonded in three dimensions, it lay typically 13% above single crystals' measured values and 50% above polycrystals', and one in ten was off by a factor of 2. None of those was a metal or a magnet, or held hydrogen."}, "notes": ["In and Al are ordered here on sites with like surroundings, over which a real sample may mix them at random. The conductivity is the ordered model's. Scattering by disorder is left out, so the disordered alloy's may be several times lower, above all where it mixes unlike masses.", "The conductivity is a mean over directions, for the perfect lattice as it is at 0 K, whether or not that survives to this temperature.", "The force constants were fitted to the forces in 70 randomly displaced supercells, with Born charges found by perturbation theory with PBEsol+U, on the crystal as relaxed in that, with a U of 2.4 eV on V.", "The strongest bonds set the cubic forces' share, which says little of a loosely held atom.", "The carriers' medians are weighted by the heat that each mode carries, and that of the free path needn't be the product of the other two. These medians follow whichever modes still carry the heat, so more scattering can raise them.", "Branches are counted from the lowest at each wavevector.", "The phonons' mesh has 1,089 wavevectors, and a listed mode's share of the heat is that of all its equivalent wavevectors together. The modes nearest Γ also stand for the longer waves that the mesh misses, so their shares, and those of the lowest frequencies, depend on the mesh.", "Tunnelling between branches is in the conductivity, and is left out of the shares of the heat and of the medians.", "An element's sites are numbered in the order in which the structure lists them.", "The heat capacity and the diffusivity too are the vibrations' alone.", "Wavevectors q are in the reciprocal axes of the conventional cell.", "The remaining notes are on the crystal's structure and ground state.", "In our tests on oxides, the gap in r²SCAN with a U missed measured ones by 0.5 eV on average, and was about as often too wide as too narrow.", "r²SCAN+U can choose the wrong magnetic order, or give one to a crystal that really has none."], "structure": {"cell": {"a": 5.218, "c": 13.693}, "sites": [["In", "3a", 0, 0, 0], ["In", "3a", 0, 0, 0.4993], ["Al", "3a", 0, 0, 0.7159], ["V", "3a", 0, 0, 0.2168], ["O", "9b", 0.0541, 0.7173, 0.7854], ["O", "9b", 0.0639, 0.3574, 0.2897]], "relaxed_in": "r²SCAN+U (U = 1 eV on V)", "starting_structure": "a calculated one from the Alexandria database"}, "values": {"conductivity_W_per_m_K": 8.7, "conductivity_by_axis_W_per_m_K": {"a": 8.4, "b": 8.4, "c": 9.1}, "isotopically_pure_conductivity_W_per_m_K": 8.7, "conductivity_in_100_nm_grains_W_per_m_K": 5.2, "frequency_below_which_heat_is_carried_in_100_nm_grains_cm-1": {"50%": 87, "90%": 240}, "percent_of_heat_by_the_lowest_three_branches_in_100_nm_grains": 81, "lattice_thermal_diffusivity_mm2_per_s": 3.0, "isochoric_heat_capacity_MJ_per_m3_K": 2.9, "heat_carriers": {"median_free_path_nm": 60, "median_speed_km_per_s": 3.4, "median_lifetime_ps": 15, "percent_of_heat_capacity_that_carries_half_the_heat": 0.59}, "frequency_below_which_heat_is_carried_cm-1": {"50%": 69, "90%": 136}, "percent_of_heat_by_frequency_cm-1": {"0 to 50": 31, "50 to 100": 47, "100 to 150": 14, "150 to 200": 2, "200 to 250": 1, "250 to 300": 2, "over 300": 4}, "percent_of_heat_by_branch": {"1": 22, "2": 37, "3": 30, "4": 2, "5": 1, "6": 1, "7 to 30": 7}, "modes_that_carry_the_most_heat": [{"branch": 3, "at": "q = (1/11, 0, 0)", "equivalent_wavevectors": 6, "frequency_cm-1": 50, "speed_km_per_s": 7.3, "lifetime_ps": 36, "percent_of_heat": 7.6}, {"branch": 3, "at": "q = (0, 0, 1/3)", "equivalent_wavevectors": 2, "frequency_cm-1": 53, "speed_km_per_s": 6.2, "lifetime_ps": 62, "percent_of_heat": 4.7}, {"branch": 2, "at": "q = (1/11, 0, 1/3)", "equivalent_wavevectors": 6, "frequency_cm-1": 41, "speed_km_per_s": 3.8, "lifetime_ps": 75, "percent_of_heat": 4.5}, {"branch": 2, "at": "q = (1/11, 0, 0)", "equivalent_wavevectors": 6, "frequency_cm-1": 24, "speed_km_per_s": 3.7, "lifetime_ps": 77, "percent_of_heat": 4.4}, {"branch": 1, "at": "q = (0, 1/11, 1/3)", "equivalent_wavevectors": 6, "frequency_cm-1": 39, "speed_km_per_s": 3.6, "lifetime_ps": 54, "percent_of_heat": 3.0}, {"branch": 3, "at": "q = (1/11, 0, 1/3)", "equivalent_wavevectors": 6, "frequency_cm-1": 70, "speed_km_per_s": 6.3, "lifetime_ps": 18, "percent_of_heat": 2.9}, {"branch": 1, "at": "q = (1/11, 0, 0)", "equivalent_wavevectors": 6, "frequency_cm-1": 23, "speed_km_per_s": 3.4, "lifetime_ps": 49, "percent_of_heat": 2.3}, {"branch": 3, "at": "q = (1/11, 1/11, 0)", "equivalent_wavevectors": 6, "frequency_cm-1": 84, "speed_km_per_s": 6.7, "lifetime_ps": 15, "percent_of_heat": 2.2}], "heat_capacity_weighted_anharmonic_linewidth_percent_of_frequency": 1.9, "cubic_forces_at_classical_thermal_displacements_percent_of_harmonic": 14, "four_phonon_percent_of_heat_carrying_phonons_scattering": 4, "tunnelling_percent_of_conductivity": 5}, "ground_state": {"method": "r²SCAN+U", "program": "dft", "energy_above_hull_meV_per_atom": 57, "magnetic_order": "antiferromagnetic"}, "notes_on_the_results": {"notes": ["The forces are those of the antiferromagnetic state that was calculated, at 0 K. Its spins or orbitals then have less symmetry than the crystal, so the fit averages the force constants over their domains, and misses the harmonic forces by 1.5%. Heat that the spins carry is left out, and so is their scattering of phonons. That scattering would lower the lattice's part, above all where the spins are disordered. In our test at 300 K, MnF₂, MnO and MnTe, and NiO and Fe₂O₃ with a U, came out at 0.7 to 1.4 times their measured conductivities, but Cr₂O₃ at 3.4 times.", "The conductivity would be 4% higher without four-phonon scattering, and unchanged in the relaxation-time approximation.", "Our own correction for the longest sound waves, which phono3py's mesh samples poorly, gives 14% of the conductivity.", "The grains' walls are taken to scatter every phonon. The conductivity in grains includes 0.40 W/(m K) of tunnelling, which was calculated again with the walls' scattering added to the modes' widths.", "Tunnelling isn't calculated again for the mean values without four-phonon scattering and with one isotope of each element, but is held at 0.39 W/(m K).", "By the fitted force constants, the lowest optical mode at Γ is 146 cm⁻¹, moving the atoms mostly along c, with 92% of its kinetic energy on In (47% on In2 and 45% on In1); and the lowest mode of the waves that double the cell, at q = (0, 1/2, 1), is 102 cm⁻¹, moving the atoms mostly along c, with 82% of its kinetic energy on In (45% on In1 and 37% on In2) and 10% on O. A mode can be low because its atoms are heavy, so these shares needn't show which atom is held most loosely.", "A separate calculation of its harmonic spectrum, by frozen waves, found no imaginary mode at its own wavevectors."]}, "run_times": {"this_property": ["Drawing of randomly displaced supercells: 2 s on 4 vCPUs (AMD EPYC).", "r²SCAN+U single point, 74 runs (spin-polarised): from 26 s (60 atoms, 2×2×2 k-mesh) to 4.3 min (100 atoms, 18 k-points) on 16 vCPUs, summing to 91 min.", "PBEsol+U single point, 4 runs (20 atoms, spin-polarised): from 9 s (24 k-points, light settings) to 27 s (60 k-points) on 4 vCPUs (AMD EPYC), summing to 75 s.", "PBEsol+U single point, 2 runs (20 atoms, spin-polarised): 26 s (196 k-points) and 38 s (192 k-points) on 16 vCPUs (AMD EPYC).", "PBEsol+U search for the lowest filling of the orbitals, 2 runs (20 atoms, 18 k-points, spin-polarised, light settings): 10 to 43 s each on 4 vCPUs (AMD EPYC).", "PBEsol+U relaxation, 2 runs (20 atoms, spin-polarised): 17 s (60 k-points, 5 steps) and 21 s (108 k-points, 2 steps) on 16 vCPUs (AMD EPYC).", "PBEsol+U single point with band energies, 2 runs (20 atoms, 196 k-points, spin-polarised): 24 s (bands at 29 k-points) and 48 s (bands at 285 k-points) on 16 vCPUs (AMD EPYC).", "PBEsol+U DFPT permittivity and Born charges with their ground state (20 atoms, 108 k-points, further k-points of its own for the field's response, spin-polarised): 2.0 min on 16 vCPUs (AMD EPYC).", "phono3py and FourPhonon, phonon Boltzmann transport with three-phonon scattering and randomly sampled four-phonon processes, after a fit of force constants to given forces (10 atoms, 1,089 three-phonon q-points): 4.5 min on 16 vCPUs (AMD EPYC).", "Together these used 27 vCPU-hours."]}}